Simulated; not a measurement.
{"stack": "Al₂O₃ on In-terminated InAs(001)", "model": "The clean cell has 256 atoms and is 12.2 × 12.2 Å in the plane. It repeats 16 Å of InAs and 13 Å of amorphous Al₂O₃, with no vacuum. The cell is a periodic stack of 16 Å of InAs(001), at its own r²SCAN lattice in the plane, and 13 Å of amorphous Al₂O₃, of about 3.2 g/cm³. The channel's two faces have 34 In–O and 2 In–H bonds. The film has just enough oxygen to close every shell. The learned potentials NEP89 and PET-MAD melted the film and cooled it over about 140 ps, with restraints that kept the faces' chosen bonds, the layers and a small dipole, and kept it from crystallising. It was chosen from several such quenches for a clean gap and a weak field in the channel, in r²SCAN. r²SCAN made and undid 24 defects in it, to let it settle, and relaxed its atoms and its period. A real interface has many local structures, and this is only one model.", "method": "Plane-wave PAW DFT, with waves that fade out about a cutoff of 510 eV and end at 561, the one k-point (¼, ¼, ¼) and 0.01 eV of Gaussian smearing. The meta-GGA r²SCAN and the screened hybrid HSE06 each relaxed all the atoms, at a fixed lattice. A layer's band edges are calculated apart, in the same functional on a k-mesh, and lined up by the potential at its inner atoms. They are the bulk material's, and lack a thin layer's confinement, though a monolayer's are those of the lone sheet. A crystal's have r²SCAN's shift from spin–orbit coupling, which nothing else has, and a glass's lie in the tails of its bands. The edges of InAs are its own crystal's, unstrained, over the whole zone and with r²SCAN's shift from spin–orbit coupling. The edges of amorphous Al₂O₃ are the mean highest filled and lowest empty levels of 6 bulk cells of about 110 atoms. They lie in its bands' tails, lack spin–orbit coupling, and in HSE06 scatter by 0.16 and 0.10 eV. Learned potentials quenched those cells, which were picked from more for a low energy and a wide gap, and DFT relaxed them.", "known_errors": "Against 36 measured valence offsets at insulators, HSE06 was 0.73 eV off on average (36% of their size), mostly too low. That missed our marks, but beat predicting no change between like cases. Against 21 measured barriers for electrons, counted from either edge of the channel, HSE06 was 0.62 eV off on average (19% of their size). That missed our marks, but beat predicting no change between like cases. Laboratories differ by over 1 eV on several of these pairs, and many samples have an interlayer that these stacks lack. This stack's HSE06 barrier for holes from InAs into amorphous Al₂O₃, as a mean over its interfaces, is 0.59 eV (22%) under the median of 2 laboratories' measurements. This stack's HSE06 barrier for electrons from the valence edge of InAs into amorphous Al₂O₃, as a mean over its interfaces, is 0.10 eV (3%) under the median of 2 laboratories' measurements. So small an interface with a glass has a dipole of its own: over the unstrained models of SiO₂ on Si(001), HSE06's barrier for holes runs from 3.4 to 4.1 eV, a range of 18%.", "band_offsets": [{"at": "interface 1, the upper cation-terminated (001) face of InAs under Al₂O₃", "from": "InAs", "into": "amorphous Al₂O₃", "barrier for holes, eV": {"HSE06": 2.34, "HISS": 2.85, "TASK": 1.86, "r²SCAN": 1.73}, "barrier for electrons, eV": {"HSE06": 2.85, "HISS": 3.1, "TASK": 3.68, "r²SCAN": 2.66}}, {"at": "interface 2, the lower cation-terminated (001) face of InAs under Al₂O₃", "from": "InAs", "into": "amorphous Al₂O₃", "barrier for holes, eV": {"HSE06": 1.83, "HISS": 2.34, "TASK": 1.36, "r²SCAN": 1.25}, "barrier for electrons, eV": {"HSE06": 3.36, "HISS": 3.62, "TASK": 4.18, "r²SCAN": 3.14}}], "layers": [{"material": "InAs", "heights_angstrom": [-0.2, 16.2], "bulk_gap_eV": {"HSE06": 0.25, "HISS": 0.55, "TASK": 0.57, "r²SCAN": "closed"}, "HSE06's slope of an electron's energy along z, eV/nm, by a fit that is drawn towards zero where the sites scatter": -0.04}, {"material": "amorphous Al₂O₃", "heights_angstrom": [16.2, 28.8], "bulk_gap_eV": {"HSE06": 5.44, "HISS": 6.51, "TASK": 6.12, "r²SCAN": 4.37}, "HSE06's slope of an electron's energy along z, eV/nm, by a fit that is drawn towards zero where the sites scatter": 0.45}], "this_cell's_own_gap_at_its_k_point_eV": {"HSE06": 1.66, "HISS": 1.93, "TASK": 1.83, "r²SCAN": 1.32}, "structure_in_HSE06": {"lattice_angstrom": [[12.217, 0.0, 0.0], [0.0, 12.217, 0.0], [-0.127, -0.277, 28.981]], "symbols": ["In", "In", "In", "In", "In", "In", "In", "In", "As", "As", "As", "As", "As", "As", "As", "As", "In", "In", "In", "In", "In", "In", "In", "In", "As", "As", "As", "As", "As", "As", "As", "As", "In", "In", "In", "In", "In", "In", "In", "In", "As", "As", "As", "As", "As", "As", "As", "As", "In", "In", "In", "In", "In", "In", "In", "In", "As", "As", "As", "As", "As", "As", "As", "As", "In", "In", "In", "In", "In", "In", "In", "In", "As", "As", "As", "As", "As", "As", "As", "As", "In", "In", "In", "In", "In", "In", "In", "In", "O", "O", "O", "O", "O", "O", "O", "O", "O", "O", "O", "H", "O", "O", "O", "O", "O", "O", "O", "O", "O", "O", "O", "H", "Al", "O", "Al", "Al", "O", "Al", "O", "Al", "O", "Al", "Al", "O", "O", "O", "Al", "Al", "O", "O", "O", "O", "O", "Al", "Al", "Al", "O", "O", "Al", "O", "O", "Al", "O", "Al", "Al", "Al", "O", "O", "O", "O", "Al", "Al", "Al", "Al", "O", "Al", "O", "O", "O", "Al", "Al", "Al", "O", "O", "O", "O", "O", "O", "Al", "O", "O", "O", "Al", "Al", "Al", "Al", "O", "Al", "Al", "O", "O", "Al", "Al", "O", "Al", "O", "O", "Al", "O", "O", "Al", "Al", "Al", "Al", "Al", "Al", "O", "O", "O", "Al", "O", "O", "O", "Al", "Al", "O", "O", "O", "O", "O", "O", "O", "O", "Al", "O", "O", "Al", "O", "O", "Al", "O", "O", "O", "Al", "O", "Al", "O", "O", "O", "O", "Al", "Al", "Al", "O", "O", "O", "O", "O", "Al", "Al", "Al", "O", "O", "O", "Al", "O", "Al", "Al", "O", "O", "Al", "O", "Al", "O", "Al", "O"], "positions_angstrom": [[-0.13, 2.34, -0.17], [2.69, 0.17, 0.32], [-0.27, 9.01, 0.53], [3.3, 5.47, 0.03], [6.15, 3.02, 0.63], [9.28, -0.42, 0.64], [6.32, 8.77, 0.49], [8.95, 6.14, 0.57], [1.4, 4.2, 1.46], [4.41, 1.48, 1.86], [1.46, 10.58, 1.79], [4.47, 7.33, 1.65], [7.56, 4.59, 2.14], [10.75, 1.34, 1.9], [7.43, 10.6, 2.0], [10.63, 7.41, 2.1], [0.03, -0.16, 3.45], [2.87, 3.0, 3.33], [0.08, 5.8, 3.25], [3.01, 8.97, 3.21], [5.91, -0.07, 3.43], [9.16, 2.92, 3.37], [5.91, 6.05, 3.5], [9.06, 9.04, 3.44], [1.49, 1.42, 4.94], [4.41, 4.45, 4.94], [1.51, 7.44, 4.8], [4.46, 10.49, 4.87], [7.56, 1.41, 4.87], [10.71, 4.41, 4.89], [7.52, 7.54, 4.96], [10.63, 10.55, 4.92], [-0.07, 2.89, 6.47], [2.99, -0.16, 6.41], [-0.05, 8.95, 6.36], [2.96, 6.0, 6.48], [6.02, 2.92, 6.4], [9.07, -0.14, 6.42], [6.02, 9.07, 6.46], [9.11, 5.95, 6.35], [1.44, 4.44, 7.98], [4.52, 1.37, 7.94], [1.44, 10.52, 7.9], [4.54, 7.5, 7.98], [7.57, 4.45, 7.91], [10.59, 1.39, 7.96], [7.55, 10.58, 7.99], [10.62, 7.46, 7.92], [-0.09, -0.17, 9.43], [2.98, 2.89, 9.45], [-0.14, 5.91, 9.49], [3.02, 9.08, 9.44], [6.04, -0.1, 9.53], [9.06, 2.93, 9.47], [6.06, 5.94, 9.49], [9.09, 8.99, 9.44], [1.41, 1.37, 10.97], [4.53, 4.37, 10.99], [1.5, 7.47, 10.84], [4.49, 10.61, 11.03], [7.56, 1.45, 11.05], [10.57, 4.38, 11.08], [7.59, 7.47, 11.01], [10.62, 10.53, 10.95], [-0.12, 2.8, 12.57], [2.96, -0.04, 12.56], [0.03, 8.99, 12.35], [2.96, 5.94, 12.39], [6.01, 2.91, 12.65], [9.11, -0.13, 12.47], [6.03, 9.01, 12.49], [9.1, 5.98, 12.62], [1.44, 4.43, 13.97], [4.45, 1.4, 14.22], [1.42, 10.56, 13.97], [4.38, 7.51, 13.9], [7.46, 4.53, 14.2], [10.65, 1.22, 14.19], [7.5, 10.65, 13.94], [10.83, 7.5, 13.9], [-0.2, -0.56, 15.71], [3.17, 3.29, 15.54], [0.01, 5.95, 15.53], [2.95, 9.14, 15.52], [5.89, -0.34, 15.71], [8.76, 2.58, 15.38], [5.72, 6.01, 15.62], [9.21, 9.15, 15.16], [-1.32, 5.13, 16.76], [4.0, 5.02, 16.5], [-1.23, -2.31, 16.26], [4.74, 10.08, 16.11], [1.16, 0.07, 17.22], [2.38, 2.61, 17.35], [1.39, 6.72, 16.98], [1.74, 9.63, 17.47], [7.2, 1.32, 16.01], [8.92, 2.65, 17.42], [6.39, 7.54, 16.91], [8.25, 7.71, 15.64], [0.96, 0.36, 28.0], [5.02, 4.26, 28.4], [8.02, 7.73, 28.93], [-2.18, 9.72, 28.97], [0.2, 3.15, 27.02], [4.05, -0.04, 27.75], [0.95, 7.59, 28.55], [2.32, 5.68, 27.07], [7.54, 1.68, 28.84], [9.47, 0.2, 27.72], [5.51, 9.4, 27.71], [9.17, 5.04, 28.11], [13.55, -4.14, 18.13], [6.45, 11.74, 26.22], [11.18, -0.7, 20.15], [0.82, 2.8, 21.04], [-3.78, -2.26, 26.92], [6.56, 9.16, 20.19], [1.79, 8.24, 23.83], [14.06, 11.14, 18.38], [16.71, 12.9, 25.05], [7.31, 6.4, 25.76], [13.75, 12.17, 21.4], [5.64, 14.46, 26.7], [10.48, -5.47, 24.29], [9.74, 7.72, 17.6], [6.53, 8.16, 23.38], [6.38, 6.51, 19.91], [10.98, 2.97, 22.93], [4.23, 2.64, 20.09], [15.5, 12.31, 21.61], [-2.33, 8.16, 20.96], [5.26, 7.82, 20.35], [8.21, 3.77, 18.57], [5.09, 23.45, 18.99], [9.98, -10.47, 18.71], [5.7, 21.84, 18.6], [10.09, 15.1, 27.92], [8.72, 1.8, 27.61], [15.23, 10.41, 23.59], [12.35, -6.6, 23.42], [8.34, 3.63, 25.13], [0.84, -1.28, 22.45], [13.53, 14.68, 25.87], [4.79, 15.95, 23.92], [5.11, -1.24, 27.11], [8.76, 1.68, 22.35], [7.55, 7.71, 19.31], [15.19, 9.42, 21.23], [10.12, 5.53, 21.89], [10.72, 9.19, 17.85], [8.92, 21.95, 21.43], [11.42, -1.45, 23.09], [6.59, 11.74, 22.24], [-0.22, 8.45, 18.91], [-5.15, 14.4, 22.61], [8.27, 11.17, 22.35], [14.98, 14.58, 26.73], [-11.14, 15.36, 24.27], [-1.77, 6.9, 26.02], [11.98, 9.28, 25.89], [12.89, -0.43, 26.41], [5.92, 13.31, 21.66], [7.35, -3.41, 21.93], [7.25, -7.59, 26.16], [-4.75, 6.08, 21.25], [15.99, 19.92, 17.13], [4.83, 7.92, 23.16], [1.94, 17.92, 20.42], [22.83, 0.94, 20.31], [18.91, 3.59, 21.58], [10.03, -6.33, 19.5], [8.97, 12.42, 23.44], [7.49, -1.75, 25.53], [12.07, 13.92, 23.64], [1.65, 9.34, 22.5], [7.15, 12.8, 23.79], [16.48, 11.31, 24.44], [10.09, 2.39, 21.36], [9.2, 3.03, 19.86], [3.83, 2.71, 22.93], [10.92, 4.04, 26.86], [5.66, 16.25, 26.77], [12.45, 6.18, 20.34], [5.17, 8.76, 17.21], [5.82, 6.86, 26.51], [12.51, 8.29, 21.96], [8.67, 10.95, 18.53], [11.54, 3.4, 20.48], [10.43, 10.66, 18.81], [-3.14, -5.6, 20.86], [3.03, 6.11, 17.58], [5.2, 20.66, 26.16], [13.14, 1.68, 17.94], [11.63, 7.82, 20.56], [12.24, 7.44, 23.8], [11.38, -1.29, 26.43], [8.46, -7.87, 23.52], [2.85, -6.64, 24.04], [7.95, 8.06, 17.59], [10.73, 8.44, 26.91], [8.75, 7.1, 26.49], [28.0, 7.77, 25.76], [15.78, 7.91, 20.55], [2.93, 3.14, 18.97], [-0.72, 9.38, 24.17], [1.59, 14.35, 19.6], [17.57, -1.28, 23.16], [8.93, 11.35, 24.95], [13.65, 10.17, 26.0], [17.5, -7.05, 23.0], [2.43, 7.36, 19.31], [18.79, 21.31, 24.96], [19.48, 1.35, 17.78], [-0.76, 1.79, 17.8], [2.61, 4.88, 18.95], [7.09, 5.15, 22.72], [-2.14, 16.37, 25.34], [8.18, 14.23, 25.9], [6.49, 13.51, 25.33], [12.61, 7.54, 25.68], [6.34, 2.86, 24.18], [5.53, 17.34, 19.44], [16.29, 10.66, 21.92], [16.43, 10.16, 25.78], [21.92, -1.04, 26.55], [8.32, 22.02, 17.27], [8.16, 5.32, 17.83], [15.31, 6.51, 21.5], [17.75, 10.79, 20.76], [5.8, 3.54, 20.05], [-1.77, 4.97, 23.6], [4.1, 13.6, 26.62], [13.04, 1.4, 22.1], [15.63, 11.47, 18.91], [0.61, 13.13, 25.24], [7.23, 6.63, 23.97], [10.6, -1.68, 21.52], [4.22, 1.65, 21.64], [-1.08, -7.17, 20.55], [0.77, 6.62, 27.16], [11.42, 17.94, 27.05], [13.93, 4.23, 21.57], [6.72, 2.78, 18.74], [1.5, 16.8, 23.36], [4.5, 4.52, 25.55], [9.8, 5.94, 17.76], [9.11, 20.78, 27.75], [0.78, -0.68, 19.87], [10.85, 12.43, 23.5], [16.25, 6.41, 22.96], [6.01, 0.07, 17.93], [14.88, 9.18, 25.06], [8.03, -1.99, 19.96], [15.64, 5.96, 25.73], [8.66, 12.67, 18.45]]}, "run_times": ["r²SCAN relaxation (256 atoms): 126 s on 16 vCPUs (AMD EPYC).", "r²SCAN single point with a search for lower states in the DFT code (256 atoms): 169 s on 32 vCPUs (Intel Xeon).", "HSE06 relaxation (256 atoms): 28 s on one H100.", "HSE06 single point with a search for lower states in the DFT code (256 atoms): 52 s on one H200.", "HISS single point with a search for lower states in the DFT code (256 atoms): 79 s on one H200.", "TASK single point with a search for lower states in the DFT code (256 atoms): 122 s on 32 vCPUs (AMD EPYC)."]}